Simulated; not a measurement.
{"molecule": "H2NCH2CH2NH2", "what": "The cross section and rate for the ionisation of ethylenediamine by electrons, with its polarisability, in the gas", "formula": "C2H8N2", "smiles": "NCCN", "about": "Each species is calculated as one molecule in vacuum, in its lowest form found. Molecules are chosen to fill series, and some have never been made.", "series": ["The ions of the primary amines RNH2, in the gas"], "method": {"structure": "The lowest form found of the neutral, a singlet, from starts that the learned potential OrbMol-v2 proposed. It was relaxed in ωB97X-D3(BJ), in PySCF.", "cross_section": "The binary-encounter-Bethe (BEB) model of Kim and Rudd (Phys. Rev. A 50, 3954), a formula with no fitted constant, on the binding and kinetic energies of Hartree–Fock orbitals from PySCF 2.15.1. Those are in def2-TZVP. The level with the largest share (99%) of the orbital that ωB97X-D3(BJ)'s ion lacks is moved to ωB97M-V's vertical ionisation energy, as is any that lies above that, and the others keep Hartree–Fock's energies, which are often too deep. The rates depend strongly on those levels, so they're rougher than the peak. It's the total over all the ions that a collision gives, but leaves out excitation followed by autoionisation. Orbitals of like energies are listed together.", "on_G₀W₀'s_levels": "The same sum, on ωB97X-D3(BJ)'s orbitals in that basis, with their binding energies from PySCF's G₀W₀ (density-fitted, by analytic continuation), and with no level moved. Each estimates a band of the photoelectron spectrum, without spin–orbit coupling, though beyond about 20 eV a real band often breaks up into satellites. Levels that DFT puts deeper than 40 eV only keep DFT's energies, and are marked so. A level's make-up is Löwdin's, in the free atoms' orbitals.", "dipole_and_polarisability": "ωB97M-V without its VV10 term, in PySCF, with all electrons in x2c-TZVPPall and diffuse functions. The polarisability is the electronic part alone, from the dipole in small static fields."}, "checks_against_measurements": ["On 13 measured peak cross sections of main-group molecules (etchants, CO2 and halides of Si, Ga, Ge and Sn), BEB on Hartree–Fock's levels is off by a mean of 1.54 Å² (20.6%), and it misses the limits that were set beforehand (20% in values, 50% in their differences, and 85% of those with the right sign). Its mean signed error is -9.8%, and its largest is 3.71 Å². Its differences between related molecules are 38% off, and 10 of the 11 that are clearly not zero have the right sign. On those 13, BEB on G₀W₀'s levels is off by 22.7%, and misses the limits too. On 7 more (alcohols, oxides of nitrogen and C2H2), which are too few to judge, the two are off by 12.5% and 20.6%, or 16.1% and 19.5% with a rough value for SiMe4.", "The rates, and the cross sections away from the peak, aren't checked.", "On 240 measured photoelectron bands up to 20 eV, of 50 small closed-shell molecules with no metal (matched in order), G₀W₀ is off by a mean of 0.24 eV (1.6%) and at most 1.0 eV, which passes the limit of 3% that was set beforehand. On 58 measured first bands of closed shells, many with heavy atoms, G₀W₀ is off by a mean of 0.15 eV (1.3%) and at most 0.5 eV, which passes the limit of 3% that was set beforehand. Radicals' aren't checked.", "On 16 measured polarisabilities (of hydrides, halides, three metallocenes and OsO4), ωB97M-V is off by a mean of 0.31 Å³ (3.6%), which passes the limit of 6% that was set beforehand, as do its trends. Its mean signed error is -2.2%, and its largest is 0.93 Å³. Its differences between related molecules are 11% off, and 23 of the 23 that are clearly not zero have the right sign."], "vertical_ionisation_energy_eV": {"ωB97M-V": 9.14, "PBE0-D3(BJ)": 8.79, "r²SCAN-D4": 8.54, "B2GP-PLYP-D3(BJ)": 9.22, "CCSD(T)": 9.29}, "Hartree–Fock_orbitals_[binding_eV,kinetic_eV,electrons]": [[10.2, 43.3, 2, "moved to the ionisation energy"], [10.8, 42.2, 2], [13.3, 36.3, 2], [13.9, 34.1, 2], [14.6, 37.5, 2], [16.3, 37.0, 2], [16.5, 33.2, 2], [18.0, 31.0, 2], [18.4, 30.9, 2], [21.9, 37.2, 2], [25.9, 41.0, 2], [31.2, 49.3, 2], [32.5, 44.9, 2], [305.9, 436.0, 4], [422.6, 601.9, 4]], "BEB_cross_section_Å²": {"10 eV": 0.116, "12 eV": 0.5, "15 eV": 1.34, "20 eV": 3.35, "30 eV": 6.66, "50 eV": 9.62, "70 eV": 10.4, "100 eV": 10.2, "200 eV": 8.24, "500 eV": 4.88, "1000 eV": 2.97}, "its_peak": {"eV": 78, "Å²": 10.4}, "BEB_rate_coefficient_for_Maxwellian_electrons_m³_per_s": {"kT = 2 eV": {"value": 2.6e-16, "with_the_methods'_highest_and_lowest_ionisation_energies": [2.4e-16, 3.4e-16]}, "kT = 3 eV": {"value": 2e-15, "with_the_methods'_highest_and_lowest_ionisation_energies": [1.9e-15, 2.3e-15]}, "kT = 5 eV": {"value": 1.3e-14, "with_the_methods'_highest_and_lowest_ionisation_energies": [1.2e-14, 1.4e-14]}, "kT = 10 eV": {"value": 6.7e-14, "with_the_methods'_highest_and_lowest_ionisation_energies": [6.7e-14, 7.1e-14]}}, "on_G₀W₀'s_levels": {"G₀W₀_levels_[binding_eV,kinetic_eV,electrons,make-up]": [[9.3, 44.4, 2, "78% N 2p"], [9.9, 43.3, 2, "76% N 2p"], [12.6, 36.8, 2, "55% C 2p, 28% H 1s"], [13.2, 34.5, 2, "41% C 2p, 35% H 1s"], [13.7, 38.0, 2, "41% C 2p, 35% N 2p"], [15.4, 36.1, 4, "43% N 2p, 28% C 2p"], [16.9, 31.7, 2, "40% N 2p, 30% C 2p"], [17.3, 31.4, 2, "45% N 2p, 26% C 2p"], [19.9, 38.2, 2, "32% H 1s, 27% C 2s"], [23.1, 42.1, 2, "33% C 2s, 25% H 1s"], [27.2, 50.1, 2, "54% N 2s, 23% H 1s"], [28.2, 45.4, 2, "43% N 2s, 24% C 2s"], [279.9, 435.5, 4, "99% C 1s", "DFT's"], [391.4, 601.4, 4, "100% N 1s", "DFT's"]], "BEB_cross_section_Å²": {"10 eV": 0.0879, "12 eV": 0.575, "15 eV": 1.61, "20 eV": 3.94, "30 eV": 7.57, "50 eV": 10.7, "70 eV": 11.4, "100 eV": 11.2, "200 eV": 8.93, "500 eV": 5.26, "1000 eV": 3.19}, "its_peak": {"eV": 76, "Å²": 11.4}, "BEB_rate_coefficient_for_Maxwellian_electrons_m³_per_s": {"kT = 2 eV": 3e-16, "kT = 3 eV": 2.3e-15, "kT = 5 eV": 1.5e-14, "kT = 10 eV": 7.7e-14}, "agreement": "Its first level, at 9.35 eV, is 2% above ωB97M-V's vertical ionisation energy. Its peak is 10% above that on Hartree–Fock's levels, and its rate at kT = 3 eV is 17% above theirs."}, "in_ωB97M-V": {"dipole_moment_D": 1.93, "mean_polarisability_Å³": 6.99}, "atoms_in_ωB97X-D3(BJ)_Å": "N 0.000 0.000 0.000; C -0.801 -1.207 -0.172; C -2.146 -1.028 0.516; N -1.950 -0.867 1.960; H 0.024 0.228 0.988; H 0.952 -0.148 -0.309; H -0.968 -1.377 -1.241; H -0.322 -2.117 0.229; H -2.804 -1.870 0.256; H -2.608 -0.112 0.136; H -2.792 -0.526 2.406; H -1.724 -1.758 2.387", "run_times": ["ωB97X-D3(BJ) relaxations of a neutral species, with its vibrations, and its single points in four functionals and with spin–orbit coupling, and its ions at that structure, its Hartree–Fock orbitals and its dipole in small fields, in PySCF (12 atoms): 588 s on 4 vCPUs (AMD EPYC).", "ωB97X-D3(BJ) single points of a neutral and its cation, with the neutral's Hartree–Fock orbitals and G0W0 levels, in PySCF (12 atoms): 21 s on 4 vCPUs (AMD EPYC)."]}